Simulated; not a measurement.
{"formula": "La2YAg6", "space_group": "P6/mmm", "property": "Bader charges", "method": {"name": "r²SCAN, with Bader's analysis of the density", "program": "our DFT code", "known_error": "In our tests on over 100 crystals, our DFT code's and VASP's mean charges of an element differed by 0.01 e in the median, and by about 0.3 e at most, in perchlorates, where our DFT code's match a calculation with all the electrons."}, "notes": ["A Bader charge is not an oxidation state: in a salt it's usually smaller, and in an alloy it also counts how the atoms share the space.", "Our own script averages the atoms' charges, and gives any maximum of the density on a bond between two like atoms of a non-metal or metalloid to those atoms.", "Electrons between the atoms, as in an electride, count as an atom's unless the density has a maximum there."], "values": {"mean_charges_e": {"La": 1.43, "Y": 1.69, "Ag": -0.76}, "mean_basin_volumes_Å3": {"La": 23.1, "Y": 17.6, "Ag": 25.0}}, "structure": {"cell": {"a": 8.273, "c": 3.604}, "sites": [["La", "2c", "1/3", "2/3", 0], ["Y", "1a", 0, 0, 0], ["Ag", "6k", 0.3299, 0, 0.5]], "relaxed_in": "r²SCAN", "starting_structure": "a calculated one from the Alexandria database"}, "ground_state": {"method": "r²SCAN", "program": "our DFT code", "energy_above_hull_meV_per_atom": 35, "magnetic_order": "none"}, "run_times": {"this_property": ["Our DFT code, r²SCAN single point with Bader charges (9 atoms, 504 k-points): 26 s on 4 vCPUs (AMD EPYC)."]}}